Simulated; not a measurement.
{"material": "amorphous SiO₂/largely crystalline HfO₂ with an oxide layer of 75% Mg and 25% Y", "family": "dipole layers between amorphous silica and largely crystalline hafnia", "design": {"dopant": "Mg", "codopant": "Y", "share": 25}, "added_cations_1e14_per_cm2": {"Mg": 5.44, "Y": 1.81}, "method": "Learned potentials made this structure. NEP89 quenched the two films, and PET-MAD relaxed them, and then, with every mass set to 25 u, melted the middle of the stack at 5000 K, held it at 3200 K for 4.5 ps, cooled it to 1400 K in 9 ps and then to 100 K, and relaxed it. r²SCAN at 500 eV (PAW, Γ point, dipole correction) then relaxed it for up to 12 steps, towards 0.12 eV/Å. Atoms tagged 0 stayed where the potentials put them, and those tagged 2 moved as one body. The undoped stacks' and crystalline oxides' values were calculated beforehand in the DFT code, with the same PAW files. A threshold shift is the vacuum step of a blank, which is the same stack with a layer of HfO₂, less this stack's.", "check_against_measurements": "This method missed its check: for six elements, differences between mean shifts were 0.32 V off, where 0.25 was allowed and predicting no change gives 0.44. That supports a large change's direction, and not its size. The other quantities are unchecked. Measured with Y alone, in other stacks: −0.14 V for 0.1 nm of its oxide, and −0.22 V for 0.7 nm (Zheng et al., IEEE Transactions on Electron Devices, 2022).", "limits": "There is no silicon channel, gate metal or fixed charge, and the layer was put at the interface by hand. The potentials have no explicit long-range electrostatics. PET-MAD's energies favour large dipoles more than r²SCAN's do, so it probably exaggerates differences between layers. The slab's free faces can set its gap. The melt's height is fixed by an assumed volume for each oxide, which the added thickness mostly repeats.", "note": "This is one small glass. Its step scatters from glass to glass by 0.6 to 1.2 V, depending on the layer, so only the mean of many is a prediction. A state's shares are as the DFT code divides it among the atoms, and another division would give other shares.", "zero_of_the_shifts": "The blank only adds HfO₂ to HfO₂, which should shift nothing, yet its vacuum step lies 0.26 ± 0.05 V from that of the stack with no layer, for an unknown cause. So the zero of these shifts is unsure by about that much, and those from the blank were mostly more negative than the measured ones.", "threshold_shift_of_all_cells_V": {"mean": -0.3, "standard_error": 0.068, "cells": 128, "mean_from_the_stack_with_no_layer": -0.035}, "r2SCAN": {"vacuum_step_hafnia_less_silica_eV": -1.526, "slab_gap_eV": 4.154, "highest_filled_state_shares": {"Si": 0.04, "O": 0.94, "Hf": 0.0, "Mg": 0.02, "Y": 0.0}, "lowest_empty_state_shares": {"Si": 0.0, "O": 0.41, "Hf": 0.59, "Mg": 0.0, "Y": 0.0}, "threshold_shift_V": -0.779, "largest_force_left_eV_per_angstrom": 0.067, "dopants": {"Mg": {"effective_coordination_number": 3.73, "oxygen_bond_angstrom": 1.986, "share_of_its_oxygens_on_Si": 0.74, "share_of_its_oxygens_on_Hf": 0.39}, "Y": {"effective_coordination_number": 5.79, "oxygen_bond_angstrom": 2.339, "share_of_its_oxygens_on_Si": 0.92, "share_of_its_oxygens_on_Hf": 0.25}}, "Si_O_Si_bridges": 39, "oxygens_on_one_Si": 18, "O_O_bonds": 0}, "structure_from_the_learned_potentials": {"cell_angstrom": [10.5, 10.5, 28.0], "elements": "Si O Si Si Si O O Si O O Si O O O O O Si O Si O O O O Si O Si Si O O O O Si O O O Si Si Si O O O Si Si Si Si O Si O O O O O O Si O O Si O O O O O O O O O Si O O Si O O Hf Hf O O O O Hf O Hf O O O O O O O Hf O O O O Hf Hf O O O Hf Hf O O Hf Hf O O O Hf O O O O O O O Hf Hf O Hf O O O O O O O O Hf O Hf O Hf Hf O O Hf O Hf O Hf O Hf Hf O O O Mg O O Y Mg O Mg Y O O Mg O O Mg Mg", "tags": "00010100000110000111010101100011010000111011011010101100001101001110101121222121112211121121222212212221221122112221221111221112121121122122111111111111111111111", "positions_angstrom": [[4.517, 4.554, 6.017], [3.075, 4.313, 6.71], [4.161, 9.939, 6.034], [7.131, 10.443, 13.288], [8.043, 7.101, 6.1], [4.152, 0.848, 10.078], [4.951, 3.144, 5.36], [3.866, 0.668, 8.515], [1.1, 3.578, 8.377], [8.564, 9.489, 8.466], [5.426, 1.963, 6.377], [9.931, 3.395, 10.358], [10.012, 0.723, 10.659], [9.339, 2.092, 8.105], [1.422, 2.11, 6.27], [8.844, 5.83, 5.503], [1.598, 0.598, 6.85], [6.538, 1.222, 14.13], [3.04, 0.945, 11.298], [1.361, 7.555, 12.104], [9.036, 8.365, 6.162], [4.348, 3.819, 10.663], [6.899, 2.22, 6.943], [10.218, 9.964, 14.428], [2.257, 0.732, 8.329], [5.35, 5.091, 10.775], [1.951, 8.994, 12.452], [7.51, 6.721, 7.597], [4.508, 1.939, 7.731], [8.569, 0.456, 6.208], [4.66, 5.943, 12.054], [4.447, 5.702, 13.672], [5.689, 4.797, 7.124], [0.588, 6.053, 14.281], [2.621, 10.382, 5.815], [6.006, 6.187, 7.896], [9.541, 4.578, 6.219], [8.461, 1.982, 6.724], [3.923, 1.464, 12.521], [5.576, 6.044, 9.464], [2.293, 10.013, 11.241], [9.264, 9.726, 6.998], [7.189, 4.647, 14.38], [1.596, 5.029, 15.102], [1.624, 3.633, 6.824], [1.792, 2.077, 11.023], [0.102, 2.013, 11.287], [5.227, 0.574, 5.562], [6.753, 4.359, 11.106], [0.638, 4.596, 5.959], [3.057, 5.1, 14.344], [5.017, 7.252, 7.175], [0.139, 0.831, 15.192], [4.652, 8.69, 14.146], [9.304, 4.631, 7.852], [4.519, 5.859, 5.026], [5.155, 7.275, 5.549], [0.322, 10.137, 7.043], [9.591, 6.124, 12.084], [4.258, 9.582, 15.44], [6.736, 7.377, 5.165], [1.728, 5.344, 16.72], [4.384, 8.617, 5.128], [4.37, 9.854, 7.674], [3.394, 8.83, 13.152], [1.505, 4.965, 11.968], [0.609, 6.151, 12.509], [8.979, 3.137, 5.702], [4.76, 7.088, 14.442], [10.008, 3.449, 8.737], [7.893, 3.683, 13.243], [10.224, 2.448, 12.752], [3.821, 2.88, 21.454], [2.083, 6.566, 18.744], [9.064, 1.469, 20.969], [3.823, 1.507, 22.928], [2.074, 3.997, 21.152], [3.845, 0.046, 18.946], [0.322, 2.883, 21.449], [7.392, 2.6, 19.289], [5.653, 1.156, 18.907], [2.122, 7.988, 17.294], [5.57, 1.469, 20.968], [3.819, 6.767, 22.899], [2.036, 0.009, 17.106], [0.262, 7.913, 19.154], [7.353, 0.04, 19.238], [2.076, 9.254, 21.14], [5.47, 6.384, 18.761], [5.781, 2.42, 17.333], [7.322, 4.328, 22.972], [0.408, 5.361, 19.035], [3.818, 4.325, 22.974], [0.325, 8.137, 21.42], [5.57, 5.475, 22.538], [9.07, 3.994, 21.157], [5.582, 7.85, 17.39], [3.828, 9.563, 22.958], [9.075, 0.213, 22.546], [0.327, 9.193, 17.476], [5.57, 3.995, 21.162], [0.324, 4.328, 22.967], [7.324, 8.134, 21.424], [4.04, 3.556, 17.382], [0.321, 6.767, 22.892], [5.567, 6.722, 20.946], [3.938, 2.574, 19.219], [9.066, 6.464, 18.822], [5.579, 9.252, 21.143], [2.074, 6.727, 20.942], [0.366, 0.099, 19.024], [9.2, 2.538, 17.274], [7.319, 1.509, 22.93], [0.326, 9.565, 22.958], [0.324, 1.508, 22.919], [9.101, 1.2, 18.854], [3.826, 8.135, 21.422], [7.319, 6.768, 22.901], [7.378, 3.879, 17.618], [3.805, 7.822, 19.255], [7.489, 3.625, 15.61], [7.161, 0.462, 11.734], [9.066, 6.724, 20.943], [7.328, 9.564, 22.963], [8.996, 10.256, 17.352], [7.314, 5.373, 19.034], [8.885, 7.713, 17.236], [2.073, 5.475, 22.531], [9.139, 5.098, 17.218], [7.319, 2.881, 21.455], [0.255, 2.626, 19.338], [7.331, 9.098, 17.771], [9.071, 5.475, 22.533], [0.764, 3.59, 15.3], [7.359, 7.855, 19.333], [5.577, 0.213, 22.547], [2.078, 1.471, 20.967], [0.29, 3.888, 17.652], [9.074, 9.252, 21.141], [2.077, 0.213, 22.544], [5.774, 10.38, 17.247], [2.089, 1.205, 18.869], [3.861, 9.138, 17.461], [3.639, 5.296, 18.698], [8.666, 10.15, 13.852], [5.57, 4.531, 13.984], [8.44, 10.406, 10.11], [6.106, 9.191, 13.554], [0.805, 9.791, 13.262], [5.862, 2.478, 12.245], [2.452, 3.933, 10.79], [1.991, 2.712, 17.52], [5.249, 1.091, 15.653], [9.289, 2.519, 14.679], [7.783, 6.083, 14.613], [10.329, 8.696, 15.425], [9.337, 6.87, 15.403], [3.751, 2.356, 15.765], [5.6, 4.93, 17.243], [8.654, 4.546, 11.655], [1.909, 1.662, 15.729]]}, "structure_after_r2SCAN": {"cell_angstrom": [10.5, 10.5, 28.0], "elements": "Si O Si Si Si O O Si O O Si O O O O O Si O Si O O O O Si O Si Si O O O O Si O O O Si Si Si O O O Si Si Si Si O Si O O O O O O Si O O Si O O O O O O O O O Si O O Si O O Hf Hf O O O O Hf O Hf O O O O O O O Hf O O O O Hf Hf O O O Hf Hf O O Hf Hf O O O Hf O O O O O O O Hf Hf O Hf O O O O O O O O Hf O Hf O Hf Hf O O Hf O Hf O Hf O Hf Hf O O O Mg O O Y Mg O Mg Y O O Mg O O Mg Mg", "tags": "00010100000110000111010101100011010000111011011010101100001101001110101121222121112211121121222212212221221122112221221111221112121121122122111111111111111111111", "positions_angstrom": [[4.517, 4.554, 6.017], [3.075, 4.313, 6.71], [4.161, 9.939, 6.034], [7.392, 10.404, 13.21], [8.043, 7.101, 6.1], [4.276, 0.871, 10.039], [4.951, 3.144, 5.36], [3.866, 0.668, 8.515], [1.1, 3.578, 8.377], [8.564, 9.489, 8.466], [5.426, 1.963, 6.377], [9.996, 3.344, 10.36], [10.193, 0.669, 10.569], [9.339, 2.092, 8.105], [1.422, 2.11, 6.27], [8.844, 5.83, 5.503], [1.598, 0.598, 6.85], [6.806, 1.175, 14.054], [3.2, 0.935, 11.279], [1.594, 7.518, 12.025], [9.036, 8.365, 6.162], [4.498, 3.774, 10.624], [6.899, 2.22, 6.943], [10.494, 9.926, 14.342], [2.257, 0.732, 8.329], [5.484, 5.051, 10.738], [2.213, 8.943, 12.372], [7.51, 6.721, 7.597], [4.508, 1.939, 7.731], [8.569, 0.456, 6.208], [4.846, 5.905, 12.018], [4.691, 5.654, 13.625], [5.689, 4.797, 7.124], [0.815, 5.99, 14.158], [2.621, 10.382, 5.815], [6.006, 6.187, 7.896], [9.541, 4.578, 6.219], [8.461, 1.982, 6.724], [4.093, 1.449, 12.496], [5.627, 6.05, 9.461], [2.521, 9.971, 11.165], [9.264, 9.726, 6.998], [7.443, 4.59, 14.285], [1.829, 4.98, 14.989], [1.624, 3.633, 6.824], [1.951, 2.042, 10.958], [0.262, 1.955, 11.223], [5.227, 0.574, 5.562], [6.904, 4.338, 11.029], [0.638, 4.596, 5.959], [3.296, 5.053, 14.255], [5.017, 7.252, 7.175], [0.415, 0.77, 15.137], [4.926, 8.632, 14.041], [9.304, 4.631, 7.852], [4.519, 5.859, 5.026], [5.155, 7.275, 5.549], [0.322, 10.137, 7.043], [9.794, 6.148, 11.968], [4.551, 9.529, 15.33], [6.736, 7.377, 5.165], [1.96, 5.326, 16.593], [4.384, 8.617, 5.128], [4.37, 9.854, 7.674], [3.671, 8.754, 13.04], [1.671, 4.922, 11.841], [0.812, 6.125, 12.397], [8.979, 3.137, 5.702], [5.028, 7.039, 14.384], [10.008, 3.449, 8.737], [8.128, 3.634, 13.133], [10.467, 2.31, 12.72], [4.169, 2.774, 21.322], [2.397, 6.485, 18.605], [9.412, 1.363, 20.836], [4.171, 1.402, 22.796], [2.422, 3.892, 21.019], [4.178, -0.035, 18.823], [0.67, 2.778, 21.317], [7.728, 2.502, 19.166], [5.99, 1.066, 18.783], [2.456, 7.927, 17.166], [5.918, 1.364, 20.836], [4.167, 6.662, 22.767], [2.374, -0.042, 16.978], [0.592, 7.828, 19.012], [7.687, -0.055, 19.122], [2.424, 9.149, 21.008], [5.799, 6.304, 18.629], [6.108, 2.34, 17.216], [7.67, 4.223, 22.84], [0.736, 5.269, 18.926], [4.166, 4.22, 22.842], [0.673, 8.032, 21.288], [5.918, 5.37, 22.406], [9.418, 3.889, 21.025], [5.914, 7.77, 17.27], [4.175, 9.458, 22.826], [9.422, 0.108, 22.414], [0.676, 9.13, 17.347], [5.917, 3.89, 21.03], [0.672, 4.222, 22.834], [7.672, 8.029, 21.292], [4.377, 3.481, 17.262], [0.669, 6.662, 22.76], [5.915, 6.617, 20.814], [4.273, 2.488, 19.092], [9.396, 6.381, 18.692], [5.927, 9.147, 21.011], [2.422, 6.622, 20.81], [0.708, 0.014, 18.891], [9.51, 2.46, 17.151], [7.667, 1.404, 22.797], [0.674, 9.46, 22.826], [0.671, 1.403, 22.787], [9.433, 1.11, 18.725], [4.174, 8.03, 21.289], [7.667, 6.662, 22.768], [7.703, 3.8, 17.516], [4.139, 7.728, 19.122], [7.765, 3.57, 15.505], [7.366, 0.447, 11.668], [9.414, 6.618, 20.81], [7.676, 9.459, 22.831], [9.325, 10.176, 17.238], [7.644, 5.286, 18.922], [9.195, 7.625, 17.108], [2.421, 5.37, 22.398], [9.455, 5.016, 17.106], [7.667, 2.776, 21.323], [0.592, 2.529, 19.201], [7.666, 9.015, 17.657], [9.419, 5.37, 22.4], [1.035, 3.531, 15.194], [7.697, 7.761, 19.206], [5.924, 0.108, 22.415], [2.425, 1.366, 20.834], [0.606, 3.81, 17.533], [9.422, 9.147, 21.008], [2.425, 0.108, 22.412], [6.108, 10.296, 17.127], [2.424, 1.14, 18.731], [4.195, 9.06, 17.35], [3.948, 5.218, 18.527], [8.935, 10.12, 13.766], [5.816, 4.482, 13.921], [8.584, 10.35, 10.124], [6.381, 9.134, 13.448], [1.103, 9.769, 13.197], [6.057, 2.432, 12.176], [2.602, 3.884, 10.661], [2.327, 2.669, 17.396], [5.547, 1.022, 15.571], [9.531, 2.439, 14.607], [8.042, 6.027, 14.498], [10.616, 8.639, 15.309], [9.605, 6.816, 15.276], [4.07, 2.303, 15.64], [5.934, 4.856, 17.13], [8.793, 4.601, 11.569], [2.222, 1.608, 15.595]]}, "run_times": ["melt and quench of 2 cells with the learned potential PET-MAD, 64 runs (161 atoms): 2,203 to 5,291 s each on 4 vCPUs (AMD EPYC, Intel Xeon).", "r²SCAN relaxation, 128 runs (161 atoms): 107 to 1,640 s each on 16 vCPUs (AMD EPYC, Intel Xeon).", "HSE06 single point, 4 runs (161 atoms): 355 to 599 s each on 16 vCPUs (AMD EPYC)."]}